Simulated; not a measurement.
{"formula": "FeAs2", "space_group": "Pnnm", "property": "point defect", "of": {"defect": "interstitial H"}, "method": {"name": "HSE06 supercell at one k-point, with the atoms held where r²SCAN left them after a search in PBEsol, and corrected for its size", "program": "VASP 6.6.1, with our DFT code for the band gap and the permittivities, and pydefect 0.10.1 for the correction", "known_error": "Hydrogen's levels were 0.09 eV from measured ones on average in eight semiconductors."}, "notes": ["Charges from +1 to −1 were calculated, in a supercell of 48 atoms whose images lie 9.8 Å apart. There, at one mean-value k-point, away from Γ, VASP relaxed 13 defect structures with PBEsol, and then, with r²SCAN, the best at each charge that the defect held. A relaxation stops, often at its first step in the second functional, once it is predicted to gain under 4 meV more in the first or 8 meV in the second, and that gain is counted. One that runs out of steps may have up to 50 meV left. The size correction (after Kumagai and Oba) uses a static permittivity of 31 to 42 by axis.", "HSE06 may make the gap of a non-magnetic compound of Fe far too wide, as it does pyrite's by over 1 eV, so levels may lie nearer one edge or both than is given."], "caution": "Some of these results are doubtful; see the notes after them.", "values": {"host_band_gap_eV": 1.31, "stable_charges": null, "transition_levels": null}, "structure": {"cell": {"a": 5.25, "b": 5.966, "c": 2.873}, "sites": [["Fe", "2a", 0, 0, 0], ["As", "4g", 0.1787, 0.363, 0]], "relaxed_in": "r²SCAN", "starting_structure": "a measured one from the Crystallography Open Database"}, "ground_state": {"method": "r²SCAN", "program": "our DFT code", "energy_above_hull_meV_per_atom": 0, "magnetic_order": "none"}, "notes_on_the_results": {"notes": ["VASP then ran HSE06 on two of the defect's structures and on the perfect cell, with the atoms held. Those are the states that were stable in r²SCAN or might become so, and the hybrid hasn't tested any other charge. The valence-band top is the perfect cell's highest level, moved by r²SCAN's step from its k-point to the true top, and the gap of 1.3 eV is HSE06's by our DFT code.", "The defect seems to be neutral at every Fermi level, with no level found in the gap. No positive state was found to be stable in the gap. No negative state was found to be stable in the gap.", "Counting from the valence-band top, the study from r²SCAN's energies, in the same gap, has (+1/0) not settled.", "At a charge of 0, with one unpaired electron, it has 1 Fe at 1.53 Å and 1 As at 1.82 Å.", "At a charge of 0 the host's own atoms have taken moments in the hybrid, which the runs without spin lack. That can make it far too stable, so these levels and energies can't be trusted. Not every starting structure settled in the search for a distortion that traps an electron at a charge of +1, so a lower state at a charge of 0 may have been missed.", "In our runs such a defect very seldom keeps an odd electron at every Fermi level, so another stable charge and its level may well have been missed. Only the nearest neighbours are listed, so longer bonds may be left out.", "The remaining notes are on the crystal's structure and ground state.", "At its size, the gap in r²SCAN is typically 20 to 40% too narrow, by our tests, and can be under half the real one."]}, "run_times": {"this_property": ["Our DFT code, r²SCAN single point (6 atoms, 108 k-points): 5 s on 4 vCPUs (AMD EPYC).", "Our DFT code, HSE06 single point with band energies (6 atoms, 250 k-points, bands at 5 k-points): 1.9 min on 16 vCPUs (AMD EPYC).", "Our DFT code, r²SCAN single point with band energies (6 atoms, 250 k-points, bands at 4 k-points): 8 s on 4 vCPUs (AMD EPYC).", "Our DFT code, r²SCAN DFPT Γ-point phonons, permittivity and Born charges with their ground state (6 atoms, 440 k-points, further k-points of its own for the field's response): 33 s on 16 vCPUs (AMD EPYC).", "pydefect, finite-size charge corrections, 20 runs: 2 to 3 s each on 4 vCPUs, summing to 45 s.", "Its runs, timed or not, include those on the perfect crystal, and the semilocal search for the defect's structures."]}}